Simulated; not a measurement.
{"formula": "V2MoTe5Se", "space_group": "Cm", "property": "band gap", "method": {"name": "HSE06, without phonons or spin–orbit coupling", "program": "dft", "known_error": "In our tests on 44 magnetic insulators of 3d metals, HSE06 missed the measured gap, mostly an edge of absorption, by 0.7 eV on average, and was usually too wide."}, "notes": ["Whether the gap is direct is judged in the zone of the magnetic cell, which is 4 times as large as the crystal's primitive cell and folds its bands.", "Spin–orbit coupling, which is left out, may narrow or close this gap.", "In our tests on 257 tellurides, it took 0.2 eV off the gap in the median, and up to 0.6.", "HSE06 can open a false gap in a magnetic chalcogenide, pnictide or intermetallic compound of V, Cr, Fe, Co or Ni that is really a metal, or make a real gap far too wide: in one of our tests three times the measured one.", "HSE06 with spin–orbit coupling isn't set up here for magnets.", "The remaining notes are on the crystal's structure and ground state.", "The ground state's band edges weren't searched for again with spin–orbit coupling, so its gap with that may be too wide. The ground state's two gaps alone don't show whether spin–orbit coupling has inverted the bands.", "r²SCAN+rVV10 can choose the wrong magnetic order, or give one to a crystal that really has none."], "caution": "The crystal's structure or ground state is in some doubt; see the notes after the results.", "values": {"band_gap_eV": 0.3, "gap_type": "indirect", "least_direct_gap_eV": 0.37, "band_gap_with_spin_orbit_eV": null}, "structure": {"cell": {"a": 6.174, "b": 10.641, "c": 7.153, "beta": 106.24}, "sites": [["V", "4b", 0, 0.1625, 0], ["Mo", "2a", 0.4833, 0, -0.0011], ["Te", "2a", 0.2462, 0, 0.2681], ["Te", "4b", 0.0791, 0.3328, 0.7459], ["Te", "4b", 0.2449, 0.3335, 0.2536], ["Se", "2a", 0.0847, 0, 0.7767]], "relaxed_in": "r²SCAN+rVV10", "starting_structure": "a calculated one, made by putting other elements into a structure from the Materials Project or the Crystallography Open Database and relaxing it with the learned potential PET-OMat"}, "ground_state": {"method": "r²SCAN+rVV10", "program": "dft", "energy_above_hull_meV_per_atom": 134, "band_gap_eV": 0.08, "band_gap_with_spin_orbit_eV": 0.05, "magnetic_order": "antiferromagnetic"}, "notes_on_the_results": {"notes": ["The remaining notes are on the crystal's structure and ground state.", "In its magnetic order, a distortion shifts atoms by up to 0.04 Å, which is averaged out in the structure that is given.", "Calculated moments can open a gap as narrow as this crystal's in one that is really a metal, as r²SCAN's do in TaSe₂, though a real gap may also be wider."]}, "run_times": {"this_property": ["HSE06 single point with band energies, 4 runs (36 atoms, 4 k-points, spin-polarised): from 3.8 min (bands at 8 k-points) to 5.5 min (bands at 10 k-points) on 32 vCPUs (AMD EPYC), summing to 19 min.", "PBEsol+U single point, 6 runs (36 atoms, 4 k-points, spin-polarised): 31 s to 3.2 min each on 4 vCPUs (AMD EPYC), summing to 6.4 min.", "PBEsol+U search for the lowest filling of the orbitals (36 atoms, 4 k-points, spin-polarised, light settings): 18 min on 16 vCPUs (AMD EPYC).", "HSE06 single point (36 atoms, 4 k-points, spin-polarised): 2.4 min on 16 vCPUs (AMD EPYC).", "Together these used 16 vCPU-hours."]}}